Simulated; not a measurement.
{"title": "On HfF₄(100), one Hf atom takes 1 Br in exchange for the surface's halide", "sort": "ligand exchange", "process": "A model of a step in thermal atomic layer etching. Materials and reagents are varied systematically, so this pair needn't be a known or workable etch.", "surface": "HfF₄(100). The reacting atom is one of the top Hf atoms, chosen for its low coordination. It starts with 6 F as neighbours, of which 1 F is terminal.", "notation": "Each energy is that of its equation's right side less the left, so it's negative where energy is released. What isn't in square brackets is a gas.", "series": [{"series": "On fluorides and fluorinated surfaces, a metal atom takes 1 Br in exchange for the surface's halide", "what_changes": "the surface", "here": "HfF₄(100)"}, {"series": "On surfaces of HfF₄, a metal atom takes 1 Br in exchange for the surface's halide", "what_changes": "the face or the site", "here": "HfF₄(100)"}, {"series": "On HfF₄(100), one Hf atom takes 1 of an anionic ligand in exchange for the surface's halide", "what_changes": "the ligand", "here": "Br"}, {"series": "On HfF₄(100), one Hf atom takes one Br after another", "what_changes": "their number", "here": 1}], "method": {"slab": "The slab was cut from the crystal, at r²SCAN+rVV10's lattice, as a stoichiometric and nonpolar one whose ending the learned potential PET-MAD chose. Both its sides were relaxed in r²SCAN+rVV10 before its lowest atoms were held. For this record DFT relaxed all but the 54 held atoms of the slab's 160 (Hf₃₂F₁₂₈), in a periodic cell of 12.51 by 12.51 Å at 104° (1.52 nm²) that is 32.5 Å high.", "dft": "Plane-wave PAW DFT in our DFT code, with a cutoff of 570 eV (around which the plane waves fade out), the Γ point alone, Gaussian smearing of 0.02 eV and a dipole correction. Each gas is one molecule in a box, at the same cutoff. Structures were converged on r²SCAN+rVV10's own forces, to 0.03 eV/Å unless a doubt says otherwise, by our optimiser, in which a learned potential only chooses the next point. Each energy is then a single point with a search for lower electronic states, magnetic ones included. The values in HSE06-D3(BJ), rev-vdW-DF2, RPBE and ωB97M-V are such single points on r²SCAN+rVV10's structures, and not those methods' own minima or saddles. RPBE has no dispersion term, so can put a state that dispersion binds, as it does a large adsorbed molecule, far too high.", "search": "Each changed surface was searched with the potential PET-MAD-S 1.6, learned from r²SCAN without spin, with D3(BJ) added, in 144 to 480 relaxations from random starts, short hot dynamics, ligands placed anew and hops of anions. Only forms in which every ligand is whole and bonded to the reacting atom, and no other metal atom has moved by over 1.6 Å, were counted. Those counts include a deeper search, from new starts and with more moves of anions, for the surface without its Hf atom and 4 F. The vacancy was also searched without the limit on moves, which gained 0.1 eV at most. Molecules' shapes and spins were searched with the learned potential OrbMol-v2. DFT relaxed the lowest one or few of each, and its own lowest is given. A lower form may exist.", "crystal": "The bulk crystal is HfF₄ in the space group C2/c, relaxed in r²SCAN+rVV10, with a 3×3×4 mesh of k-points."}, "known_errors": ["This sort missed our check against the temperatures at which chlorosilanes and TiCl₄ begin to etch fluoride powders, which tests only an order. Over 17 cases, the energy of an atom's whole removal from one flat face in r²SCAN+rVV10 put 28 of 38 like pairs (74%) in the measured order, where the mark was 75% and chance gives 50%. Those cases rest on seven slabs, and no other ligand or sort of surface was tested.", "A search with twice the effort and another seed led DFT to a form of one of the changed surfaces over 0.1 eV lower in 11 of 46 repeated cases (by up to 1.33 eV). Those repeats were made without any deeper search. On halides, slabs with 1.5 to 2.1 times the atoms changed 12 cases' energies by 0.076 eV on average (2.1% of their mean size), and by at most 0.22. VASP, on the same structures and where it found the same total moments, changed 26 cases' energies by 0.035 eV on average (1.3% of their mean size), and by at most 0.18. A finer k-mesh changed 24 cases' energies by 0.007 eV on average (0.2% of their mean size), and by at most 0.08.", "With two or more ligands on the atom, one search alone can miss a far lower form. ", "Molecules and crystals passed our check of the changes between like cases, against measured or tabulated enthalpies, which include the vibrations that these energies lack. r²SCAN+rVV10's mean errors, with their shares of the enthalpies' mean size, were 0.17 eV (5%) for 19 sublimations of halides, 0.10 eV (9%) for 13 gaseous dimers and adducts, 0.31 eV (33%) for 9 gas reactions that each exchange two to four F for Cl (half of it from InF₃ alone) and 0.33 eV (35%) for 4 reactions that form gaseous acetylacetonates. In the first two groups its values mostly lie above the enthalpies. On r²SCAN+rVV10's structures the four shares were 4, 8, 50 and 52% in HSE06-D3(BJ); 11, 10, 39 and 46% in rev-vdW-DF2; 43, 42, 41 and 53% in RPBE; 4, 5, 35 and 24% in ωB97M-V.", "Energies are electronic ones, extrapolated to no smearing, with no zero-point, thermal or entropy terms and no spin–orbit coupling. They hold for this slab and coverage, and the slab's size wasn't varied for this case.", "These are differences between minima. No barrier was calculated, nor any decomposition of the ligands, and each gas is the one written molecule, though some would condense or form larger ones."], "values": [{"quantity": "energy to take up the last ligand from its acid", "definition": "[the starting surface] + HBr → [the surface with 1 Br on its Hf atom and 1 F fewer] + HF", "eV": {"r²SCAN+rVV10": 0.24, "HSE06-D3(BJ)": 0.12, "rev-vdW-DF2": 0.27, "RPBE": 0.4, "ωB97M-V": 0.23}, "agreement": "The 4 methods with dispersion agree on the sign, and span 0.15 eV, or 63% of r²SCAN+rVV10's value. RPBE, without dispersion, has the same sign as r²SCAN+rVV10."}, {"quantity": "energy for the atom to leave with its ligands", "definition": "[the surface with 1 Br on its Hf atom and 1 F fewer] → [the surface without its Hf atom and 4 F] + HfF₃Br", "eV": {"r²SCAN+rVV10": 3.58, "HSE06-D3(BJ)": 3.21, "rev-vdW-DF2": 2.64, "RPBE": 0.62, "ωB97M-V": 3.63}, "agreement": "The 4 methods with dispersion agree on the sign, and span 0.99 eV, or 28% of r²SCAN+rVV10's value. RPBE, without dispersion, has the same sign as r²SCAN+rVV10."}, {"quantity": "energy for the atom to leave as its plain halide", "definition": "[the starting surface] → [the surface without its Hf atom and 4 F] + HfF₄", "eV": {"r²SCAN+rVV10": 3.65, "HSE06-D3(BJ)": 3.23, "rev-vdW-DF2": 2.69, "RPBE": 0.81, "ωB97M-V": 3.69}, "agreement": "The 4 methods with dispersion agree on the sign, and span 1.00 eV, or 27% of r²SCAN+rVV10's value. RPBE, without dispersion, has the same sign as r²SCAN+rVV10."}, {"quantity": "energy of the whole removal from this site", "definition": "[the starting surface] + HBr → [the surface without its Hf atom and 4 F] + HfF₃Br + HF", "eV": {"r²SCAN+rVV10": 3.82, "HSE06-D3(BJ)": 3.33, "rev-vdW-DF2": 2.91, "RPBE": 1.02, "ωB97M-V": 3.86}, "agreement": "The 4 methods with dispersion agree on the sign, and span 0.95 eV, or 25% of r²SCAN+rVV10's value. RPBE, without dispersion, has the same sign as r²SCAN+rVV10."}, {"quantity": "energy of the whole removal from the bulk crystal", "definition": "[one Hf atom's share of the bulk crystal] + HBr → HfF₃Br + HF", "eV": {"r²SCAN+rVV10": 2.9, "HSE06-D3(BJ)": 2.49, "rev-vdW-DF2": 2.19, "RPBE": 0.7, "ωB97M-V": 2.95}, "agreement": "The 4 methods with dispersion agree on the sign, and span 0.76 eV, or 26% of r²SCAN+rVV10's value. RPBE, without dispersion, has the same sign as r²SCAN+rVV10."}, {"quantity": "energy to take up the last ligand from another reagent", "definition": "[the starting surface] + SiBr₄ → [the surface with 1 Br on its Hf atom and 1 F fewer] + SiFBr₃", "eV": {"r²SCAN+rVV10": -0.31, "HSE06-D3(BJ)": -0.28, "rev-vdW-DF2": -0.21, "RPBE": -0.06, "ωB97M-V": -0.3}, "agreement": "The 4 methods with dispersion agree on the sign, and span 0.10 eV, or 32% of r²SCAN+rVV10's value. RPBE, without dispersion, has the same sign as r²SCAN+rVV10."}, {"quantity": "energy of the whole removal from this site by that reagent", "definition": "[the starting surface] + SiBr₄ → [the surface without its Hf atom and 4 F] + HfF₃Br + SiFBr₃", "eV": {"r²SCAN+rVV10": 3.27, "HSE06-D3(BJ)": 2.93, "rev-vdW-DF2": 2.43, "RPBE": 0.56, "ωB97M-V": 3.33}, "agreement": "The 4 methods with dispersion agree on the sign, and span 0.90 eV, or 28% of r²SCAN+rVV10's value. RPBE, without dispersion, has the same sign as r²SCAN+rVV10."}], "states": {"about": "All of these are r²SCAN+rVV10's, unless a key names another method. An atom's number is its place in the cell, and a bonded neighbour is any atom within about 1.3 times the sum of the covalent radii. A slab's gap and edges are those of the whole thin slab at its k-points, surface states and underside included, so they aren't the material's own. Where a molecule has no bound empty level, its LUMO is a state of its box. The dipole is the whole cell's, and is positive where its positive end is on top. Numbers differ from state to state. Positions are those of the reacting atom, its ligands and their bonded neighbours, or of the atoms around a vacancy, with the vacuum along +z.", "each": [{"state": "the starting surface", "formula": "Hf₃₂F₁₂₈", "bonded_neighbours_Å": {"Hf30": "F148 1.87, F128 2.01, F134 2.02, F117 2.02, F139 2.04, F109 2.11"}, "bonds_that_tie_it_to_the_surface_Å": {"Hf30": [2.01, 2.02, 2.02, 2.04, 2.11]}, "bader_charges_e": {"Hf30": 2.91}, "gap_eV": {"r²SCAN+rVV10": 6.05, "HSE06-D3(BJ)": 7.61}, "band_edges_from_the_vacuum_eV": {"r²SCAN+rVV10": {"highest_filled": -10.83, "lowest_empty": -4.78}, "HSE06-D3(BJ)": {"highest_filled": -11.99, "lowest_empty": -4.38}}, "dipole_e_Å": 0.0, "positions_Å": "Hf30 4.20 6.51 17.83; F109 5.38 6.00 16.17; F117 4.10 4.52 18.15; F128 5.95 7.34 18.35; F134 3.69 8.34 17.14; F139 2.76 6.08 16.46; F148 3.32 6.80 19.46"}, {"state": "the surface with 1 Br on its Hf atom and 1 F fewer", "formula": "Hf₃₂BrF₁₂₇", "other_starts_relaxed_by_dft_lie_higher_by_eV": [0.16, 0.29, 0.36], "bonded_neighbours_Å": {"Hf30": "F128 2.00, F134 2.02, F117 2.02, F139 2.04, F109 2.10, Br160 2.45"}, "bonds_that_tie_it_to_the_surface_Å": {"Hf30": [2.0, 2.02, 2.02, 2.04, 2.1]}, "ligands'_bonds_to_metal_atoms_Å": ["Br: Br160–Hf30 2.45"], "rise_from_its_starting_place_Å": 0.01, "bader_charges_e": {"Hf30": 2.79, "Br160": -0.53}, "gap_eV": {"r²SCAN+rVV10": 3.97, "HSE06-D3(BJ)": 4.96}, "band_edges_from_the_vacuum_eV": {"r²SCAN+rVV10": {"highest_filled": -8.67, "lowest_empty": -4.7}, "HSE06-D3(BJ)": {"highest_filled": -9.24, "lowest_empty": -4.29}}, "dipole_e_Å": 0.07, "positions_Å": "Hf30 4.19 6.52 17.84; F109 5.37 6.02 16.17; F117 4.11 4.51 18.10; F128 5.95 7.33 18.35; F134 3.70 8.34 17.12; F139 2.76 6.09 16.45; Br160 3.00 6.87 19.96"}, {"state": "HBr", "formula": "HBr", "bonded_neighbours_Å": {"H1": "Br2 1.42"}, "bader_charges_e": {"H1": 0.13, "Br2": -0.13}}, {"state": "HF", "formula": "HF", "bonded_neighbours_Å": {"H1": "F2 0.92"}, "bader_charges_e": {"H1": 0.72, "F2": -0.72}}, {"state": "the surface without its Hf atom and 4 F", "formula": "Hf₃₁F₁₂₄", "other_starts_relaxed_by_dft_lie_higher_by_eV": [0.05, 0.13, 0.31], "bonded_neighbours_Å": {"F136": "Hf30 1.91", "F115": "Hf24 1.88", "Hf21": "F126 1.88, F138 1.89, F108 2.01, F109 2.11, F125 2.13, F112 2.14", "Hf24": "F115 1.88, F140 1.89, F141 2.03, F116 2.07, F121 2.11, F130 2.13", "Hf29": "F143 1.86, F129 2.03, F123 2.05, F128 2.06, F127 2.06, F137 2.08", "Hf22": "F52 2.02, F50 2.03, F112 2.04, F53 2.04, F45 2.08, F118 2.08, F111 2.09", "F126": "Hf21 1.88", "Hf25": "F139 1.88, F131 1.91, F122 2.13, F141 2.14, F117 2.15, F114 2.16, F108 2.20"}, "gap_eV": {"r²SCAN+rVV10": 5.8, "HSE06-D3(BJ)": 7.39}, "dipole_e_Å": -0.1, "positions_Å": "Hf21 -1.84 -3.47 17.81; Hf22 -2.16 -6.42 15.01; Hf24 2.93 2.53 17.92; Hf25 -0.41 0.39 17.89; Hf29 2.57 10.26 16.90; F115 2.97 4.06 19.01; F126 -1.27 -4.56 19.22; F136 2.88 6.15 16.21"}, {"state": "HfF₃Br", "formula": "HfBrF₃", "bonded_neighbours_Å": {"Hf1": "F4 1.88, F3 1.88, F2 1.88, Br5 2.47"}, "bader_charges_e": {"Hf1": 2.65, "F2": -0.69, "F3": -0.69, "F4": -0.69, "Br5": -0.6}, "homo_lumo_gap_eV": {"r²SCAN+rVV10": 6.44, "HSE06-D3(BJ)": 7.35}, "positions_Å": "Hf1 8.19 8.30 8.04; F2 8.30 9.47 6.57; F3 8.07 6.54 7.39; F4 9.76 8.46 9.05; Br5 6.22 8.85 9.42"}, {"state": "HfF₄", "formula": "HfF₄", "bonded_neighbours_Å": {"Hf1": "F5 1.89, F2 1.89, F4 1.89, F3 1.89"}, "bader_charges_e": {"Hf1": 2.78, "F5": -0.69}}, {"state": "SiBr₄", "formula": "SiBr₄", "bonded_neighbours_Å": {"Si1": "Br4 2.19, Br3 2.19, Br5 2.19, Br2 2.19"}, "bader_charges_e": {"Si1": 2.72, "Br5": -0.68}}, {"state": "SiFBr₃", "formula": "SiBr₃F", "bonded_neighbours_Å": {"Si1": "F2 1.58, Br3 2.18, Br4 2.18, Br5 2.18"}, "bader_charges_e": {"Si1": 2.94, "F2": -0.86, "Br5": -0.69}}]}, "run_times": ["r²SCAN+rVV10 relaxation in our DFT code, with the learned potential PET-MAD choosing the steps, 13 runs (155 to 160 atoms): 59 to 228 s each on 16 vCPUs (AMD EPYC, Intel Xeon).", "r²SCAN+rVV10 single point in our DFT code, with a search for lower electronic states, 13 runs (155 to 160 atoms): 144 to 284 s each on 16 vCPUs (AMD EPYC).", "search for low forms with the learned potential PET-MAD and D3(BJ), 3 runs (155 to 160 atoms): 1,470 to 5,680 s each on 16 vCPUs (AMD EPYC, Intel Xeon).", "search for low forms with the learned potential PET-MAD and D3(BJ), 3 runs (155 to 160 atoms): 2,916 to 3,122 s each on 32 vCPUs (AMD EPYC).", "rev-vdW-DF2 single point in our DFT code, with a search for lower electronic states, 4 runs (155 to 160 atoms): 68 to 118 s each on 16 vCPUs (AMD EPYC).", "RPBE single point in our DFT code, with a search for lower electronic states, 4 runs (155 to 160 atoms): 55 to 72 s each on 16 vCPUs (AMD EPYC).", "HSE06-D3(BJ) single point in our DFT code, with a search for lower electronic states, 3 runs (155 to 160 atoms): 24 to 29 s each on one H200.", "ωB97M-V single point in our DFT code, with a search for lower electronic states, 3 runs (155 to 160 atoms): 70 to 75 s each on one H200.", "search for a molecule's low forms with the learned potential OrbMol-v2, 6 runs (2 to 5 atoms): 9 to 16 s each on 8 vCPUs (AMD EPYC, Intel Xeon).", "r²SCAN+rVV10 relaxation of a molecule in our DFT code, with the learned potential OrbMol-v2 choosing the steps, 6 runs (2 to 5 atoms): 12 to 24 s each on 16 vCPUs (AMD EPYC).", "r²SCAN+rVV10 single point of a molecule in our DFT code, with a search for lower electronic states, 6 runs (2 to 5 atoms): 32 to 120 s each on 8 vCPUs (AMD EPYC, Intel Xeon).", "rev-vdW-DF2 single point of a molecule in our DFT code, with a search for lower electronic states, 6 runs (2 to 5 atoms): 18 to 67 s each on 8 vCPUs (AMD EPYC, Intel Xeon).", "RPBE single point of a molecule in our DFT code, with a search for lower electronic states, 6 runs (2 to 5 atoms): 9 to 17 s each on 8 vCPUs (AMD EPYC).", "HSE06-D3(BJ) single point of a molecule in our DFT code, with a search for lower electronic states, 2 runs (2 atoms): 19 to 21 s each on 8 vCPUs (AMD EPYC).", "ωB97M-V single point of a molecule in our DFT code, with a search for lower electronic states, 2 runs (2 atoms): 59 to 66 s each on 8 vCPUs (AMD EPYC).", "HSE06-D3(BJ) single point in our DFT code, with a search for lower electronic states (155 atoms): 26 s on one H100.", "ωB97M-V single point in our DFT code, with a search for lower electronic states (155 atoms): 77 s on one H100.", "HSE06-D3(BJ) single point of a molecule in our DFT code, with a search for lower electronic states (5 atoms): 26 s on 16 vCPUs (AMD EPYC).", "ωB97M-V single point of a molecule in our DFT code, with a search for lower electronic states (5 atoms): 93 s on 16 vCPUs (Intel Xeon).", "HSE06-D3(BJ) single point of a molecule in our DFT code, with a search for lower electronic states, 3 runs (5 atoms): 11 s each on one H200.", "ωB97M-V single point of a molecule in our DFT code, with a search for lower electronic states, 2 runs (5 atoms): 17 s each on one H100.", "ωB97M-V single point of a molecule in our DFT code, with a search for lower electronic states (5 atoms): 17 s on one H200.", "r²SCAN+rVV10 single point of the bulk crystal in our DFT code, with a search for lower electronic states (30 atoms): 32 s on 16 vCPUs (AMD EPYC).", "rev-vdW-DF2 single point of the bulk crystal in our DFT code, with a search for lower electronic states (30 atoms): 13 s on 16 vCPUs (AMD EPYC).", "RPBE single point of the bulk crystal in our DFT code, with a search for lower electronic states (30 atoms): 12 s on 16 vCPUs (AMD EPYC).", "HSE06-D3(BJ) single point of the bulk crystal in our DFT code, with a search for lower electronic states (30 atoms): 26 s on one H200.", "ωB97M-V single point of the bulk crystal in our DFT code, with a search for lower electronic states (30 atoms): 43 s on one H200."]}